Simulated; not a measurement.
{"formula": "ZrSeSBr2", "space_group": "P-1", "property": "effective masses", "method": {"name": "r²SCAN+rVV10 without spin–orbit coupling or phonons, as the bare bands' conductivity masses, averaged over each edge's carriers at 300 K", "program": "The DFT code and BoltzTraP2 26.3.1"}, "notes": ["A carrier's mass is the harmonic mean over directions.", "The distance to the next band is the least at one k-point, among the states within 0.1 eV of the edge.", "Coordinates of k are in the reciprocal axes of the conventional cell.", "The remaining notes are on the crystal's structure and ground state.", "The gap in r²SCAN+rVV10 is typically 20 to 30% too narrow, by our tests."], "caution": "Some of these results are doubtful; see the notes after them.", "structure": {"cell": {"a": 6.764, "b": 6.998, "c": 7.371, "alpha": 67.93, "beta": 66.68, "gamma": 61.13}, "sites": [["Zr", "2i", 0.1387, 0.2187, 0.0009], ["Se", "2i", 0.0739, 0.5824, 0.6713], ["S", "2i", 0.2353, 0.4738, 0.1041], ["Br", "2i", 0.1897, 0.9766, 0.7596], ["Br", "2i", 0.3978, 0.8549, 0.24]], "relaxed_in": "r²SCAN+rVV10", "starting_structure": "a calculated one from the Open Quantum Materials Database"}, "values": {"electron_mass_mₑ": 4.1, "electron_masses_by_direction_mₑ": {"at 5° from c": 2.4, "at 4° from [1−10]": 3.9, "at 9° from [11−1]": 15}, "electron_mass_within_layers_mₑ": 4.8, "electron_density_of_states_mass_mₑ": 4.9, "effective_density_of_conduction_states_at_300_K_per_cm3": 2.8e+20, "conduction_bottom_at": "Γ", "distance_to_the_next_conduction_band_eV": 0.64, "hole_mass_mₑ": 1.6, "hole_masses_by_direction_mₑ": {"at 22° from [01−1]": 0.87, "at 10° from [110]": 1.9, "at 19° from [1−1−1]": 6.5}, "hole_mass_within_layers_mₑ": 2.2, "hole_density_of_states_mass_mₑ": 2.9, "effective_density_of_valence_states_at_300_K_per_cm3": 1.2e+20, "valence_top_at": "near k = (0.46, 0.09, 0.58)", "distance_to_the_next_valence_band_eV": 0.47}, "ground_state": {"method": "r²SCAN+rVV10", "program": "dft", "energy_above_hull_meV_per_atom": 11, "magnetic_order": "none"}, "notes_on_the_results": {"on_the_method": {"known_error": "We have no test on bands as narrow as its electrons', whose masses depend strongly on the functional, and whose real carriers often hop as small polarons, while in our tests the holes' masses of nine semiconductors were 13% off HSE06's."}}, "run_times": {"this_property": ["r²SCAN+rVV10 single point with band energies, 5 runs (10 atoms, 48 k-points): from 9 s (bands at 262 k-points) to 31 s (bands at 92 k-points) on 16 vCPUs, summing to 86 s.", "r²SCAN+rVV10 single point with band energies (10 atoms, 48 k-points, bands at 1 k-point): 11 s on 4 vCPUs (AMD EPYC).", "BoltzTraP2, band interpolation and Boltzmann transport (10 atoms, 2 bands, 606 irreducible k-points): 6 s on 4 vCPUs (Intel Xeon).", "Together these used 24 vCPU-minutes."]}}